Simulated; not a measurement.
{"formula": "C4H5O3F3", "space_group": "C2", "property": "spin–orbit splittings at the band edges", "method": {"name": "r²SCAN with spin–orbit coupling", "program": "dft", "known_error": "In our tests on 11 semiconductors with no atom heavier than tellurium, r²SCAN's split-off energies were typically 5% under the measured ones (in Carrier and Wei, arXiv:cond-mat/0403409), while its gaps are usually too narrow, and its spin splittings have had only one test against measurement (Sakano et al., arXiv:1205.3005)."}, "notes": ["The bands, and so the gap, were made self-consistent with spin–orbit coupling, with no atom moved.", "Coordinates of k are in the reciprocal axes of the conventional cell.", "The remaining notes are on the crystal's structure and ground state.", "In a crystal of molecules, the gap in r²SCAN+rVV10 was typically 35 to 45% narrower than by G₀W₀ in our tests."], "structure": {"cell": {"a": 10.397, "b": 5.823, "c": 10.226, "beta": 113.33}, "sites": [["C", "4c", 0.0574, 0, 0.2706], ["C", "4c", 0.1682, 0.7464, 0.142], ["C", "4c", 0.1726, 0.9784, 0.2156], ["C", "4c", 0.1824, 0.5027, 0.6609], ["H", "4c", 0.0436, 0.9785, 0.8181], ["H", "4c", 0.0628, 0.169, 0.3177], ["H", "4c", 0.069, 0.8689, 0.3502], ["H", "4c", 0.1581, 0.4212, 0.1701], ["H", "4c", 0.2195, 0.1325, 0.0667], ["O", "4c", 0.157, 0.5725, 0.2171], ["O", "4c", 0.1596, 0.1583, 0.119], ["O", "4c", 0.1761, 0.7358, 0.0265], ["F", "4c", 0.0808, 0.4935, 0.7112], ["F", "4c", 0.1568, 0.339, 0.5621], ["F", "4c", 0.1705, 0.7067, 0.5959]], "relaxed_in": "r²SCAN+rVV10", "starting_structure": "a measured one from the Crystallography Open Database"}, "values": {"r²SCAN_gap_without_the_coupling_eV": 5.61, "r²SCAN_gap_with_the_coupling_eV": 5.61, "valence_top_at": "near k = (0.02, 0.56, −0.02)", "conduction_bottom_at": "near k = (0.38, 0, 0.25)", "valence_spin_splitting_meV": 0, "conduction_spin_splitting_meV": 0}, "ground_state": {"method": "r²SCAN+rVV10", "program": "dft", "energy_above_hull_meV_per_atom": 190, "magnetic_order": "none"}, "notes_on_the_results": {"notes": ["Without the coupling, neither edge is a threefold level that lies clear of the other bands, so no split-off energy is given.", "Spins at the valence edge: the band's two branches lie within 1 meV of each other. The edge is a valley away from the k-points at which time reversal makes them meet, so it has no linear coefficient.", "Spins at the conduction edge: the band's two branches lie within 1 meV of each other. The edge is a valley away from the k-points at which time reversal makes them meet, so it has no linear coefficient.", "The remaining notes are on the crystal's structure and ground state.", "Its volume ends 7% smaller than in the measured structure from which it began. The calculation leaves out thermal and zero-point expansion."]}, "run_times": {"this_property": ["r²SCAN single point (30 atoms, 32 k-points): 16 s on 4 vCPUs (Intel Xeon).", "r²SCAN single point (30 atoms, 160 k-points): 20 s on 16 vCPUs (Intel Xeon).", "r²SCAN single point with band energies, 2 runs (30 atoms, 32 k-points): 10 s (bands at 26 k-points) and 16 s (bands at 78 k-points) on 16 vCPUs (Intel Xeon).", "r²SCAN+SOC single point with band energies (30 atoms, 32 k-points, with a search for the band edges over many further k-points): 94 s on 16 vCPUs (Intel Xeon).", "Together these used 38 vCPU-minutes."]}}